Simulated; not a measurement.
{"title": "On amorphous HfOF₂, one Hf atom takes 3 I in exchange for the surface's halide", "sort": "ligand exchange", "process": "A model of a step in thermal atomic layer etching. Materials and reagents are varied systematically, so this pair needn't be a known or workable etch.", "surface": "amorphous HfOF₂. The reacting atom is one of the top Hf atoms, chosen for its bonds to F. As prepared it has 6 F as neighbours, of which 1 F is terminal. But the starting surface here is a rebuilt form that a search found, 0.24 eV below the prepared one in r²SCAN+rVV10, in which the Hf atom has moved 2.1 Å and has 6 F and 1 O as neighbours.", "notation": "Each energy is that of its equation's right side less the left, so it's negative where energy is released. What isn't in square brackets is a gas.", "series": [{"series": "On fluorides and fluorinated surfaces, a metal atom takes 3 I in exchange for the surface's halide", "what_changes": "the surface", "here": "amorphous HfOF₂"}, {"series": "On amorphous HfOF₂, one Hf atom takes 3 of an anionic ligand in exchange for the surface's halide", "what_changes": "the ligand", "here": "I"}, {"series": "On amorphous HfOF₂, one Hf atom takes one I after another", "what_changes": "their number", "here": 3}], "method": {"slab": "The slab is the lowest of 16 melts that were quenched within about 25 ps by the learned potential PET-MAD with D3(BJ). Both its sides were relaxed in r²SCAN+rVV10 before its lowest atoms were held. For this record DFT relaxed all but the 36 held atoms of the slab's 104 (Hf₂₆O₂₆F₅₂), in a periodic cell of 11.80 by 11.80 Å at 90° (1.39 nm²) that is 32.5 Å high.", "dft": "Plane-wave PAW DFT in our DFT code, with a cutoff of 570 eV (around which the plane waves fade out), the Γ point alone, Gaussian smearing of 0.02 eV and a dipole correction. Each gas is one molecule in a box, at the same cutoff. Structures were converged on r²SCAN+rVV10's own forces, to 0.03 eV/Å unless a doubt says otherwise, by our optimiser, in which a learned potential only chooses the next point. Each energy is then a single point with a search for lower electronic states, magnetic ones included. The values in HSE06-D3(BJ), rev-vdW-DF2, RPBE and ωB97M-V are such single points on r²SCAN+rVV10's structures, and not those methods' own minima or saddles. RPBE has no dispersion term, so can put a state that dispersion binds, as it does a large adsorbed molecule, far too high.", "search": "Each changed surface was searched with the potential PET-MAD-S 1.6, learned from r²SCAN without spin, with D3(BJ) added, in 432 to 624 relaxations from random starts, short hot dynamics, ligands placed anew and hops of anions. Only forms in which every ligand is whole and bonded to the reacting atom, and no other metal atom has moved by over 1.6 Å, were counted. Those counts include a deeper search, from new starts and with more moves of anions, for the surface with 2 I on its Hf atom and 2 F fewer, the surface with 3 I on its Hf atom and 3 F fewer and the surface without its Hf atom and 4 F. The vacancy was also searched without the limit on moves, which gained 0.1 eV at most. More starts were then made from these states' forms and their relatives' (with other ligands, or more or fewer, on this slab or a like one), and most were first relaxed and ranked with a second learned potential. Such a start led DFT to the given form of [the starting surface], [the surface with 2 I on its Hf atom and 2 F fewer] and [the surface with 3 I on its Hf atom and 3 F fewer]. This record's counts and times leave out that ranking, and the starts that weren't kept. Molecules' shapes and spins were searched with the learned potential OrbMol-v2. DFT relaxed the lowest one or few of each, and its own lowest is given. A lower form may exist."}, "known_errors": ["This sort missed our check against the temperatures at which chlorosilanes and TiCl₄ begin to etch fluoride powders, which tests only an order. Over 17 cases, the energy of an atom's whole removal from one flat face in r²SCAN+rVV10 put 28 of 38 like pairs (74%) in the measured order, where the mark was 75% and chance gives 50%. Those cases rest on seven slabs, and no other ligand or sort of surface was tested.", "A search with twice the effort and another seed led DFT to a form of one of the changed surfaces over 0.1 eV lower in 11 of 46 repeated cases (by up to 1.33 eV). Those repeats were made without any deeper search. On halides, slabs with 1.5 to 2.1 times the atoms changed 12 cases' energies by 0.076 eV on average (2.1% of their mean size), and by at most 0.22. VASP, on the same structures and where it found the same total moments, changed 26 cases' energies by 0.035 eV on average (1.3% of their mean size), and by at most 0.18. A finer k-mesh changed 24 cases' energies by 0.007 eV on average (0.2% of their mean size), and by at most 0.08.", "With two or more ligands on the atom, one search alone can miss a far lower form. ", "Molecules and crystals passed our check of the changes between like cases, against measured or tabulated enthalpies, which include the vibrations that these energies lack. r²SCAN+rVV10's mean errors, with their shares of the enthalpies' mean size, were 0.17 eV (5%) for 19 sublimations of halides, 0.10 eV (9%) for 13 gaseous dimers and adducts, 0.31 eV (33%) for 9 gas reactions that each exchange two to four F for Cl (half of it from InF₃ alone) and 0.33 eV (35%) for 4 reactions that form gaseous acetylacetonates. In the first two groups its values mostly lie above the enthalpies. On r²SCAN+rVV10's structures the four shares were 4, 8, 50 and 52% in HSE06-D3(BJ); 11, 10, 39 and 46% in rev-vdW-DF2; 43, 42, 41 and 53% in RPBE; 4, 5, 35 and 24% in ωB97M-V.", "Energies are electronic ones, extrapolated to no smearing, with no zero-point, thermal or entropy terms and no spin–orbit coupling. They hold for this slab and coverage, and the slab's size wasn't varied for this case.", "These are differences between minima. No barrier was calculated, nor any decomposition of the ligands, and each gas is the one written molecule, though some would condense or form larger ones."], "doubts": ["An amorphous surface has many unlike sites, and this is one site of one small model."], "values": [{"quantity": "energy to take up the last ligand from its acid", "definition": "[the surface with 2 I on its Hf atom and 2 F fewer] + HI → [the surface with 3 I on its Hf atom and 3 F fewer] + HF", "eV": {"r²SCAN+rVV10": 0.67, "HSE06-D3(BJ)": 0.46, "rev-vdW-DF2": 0.66, "ωB97M-V": 0.64}}, {"quantity": "energy for the atom to leave with its ligands", "definition": "[the surface with 3 I on its Hf atom and 3 F fewer] → [the surface without its Hf atom and 4 F] + HfFI₃", "eV": {"r²SCAN+rVV10": 2.65, "HSE06-D3(BJ)": 2.54, "rev-vdW-DF2": 1.9, "ωB97M-V": 2.86}}, {"quantity": "energy for the atom to leave as its plain halide", "definition": "[the starting surface] → [the surface without its Hf atom and 4 F] + HfF₄", "eV": {"r²SCAN+rVV10": 3.19, "HSE06-D3(BJ)": 2.64, "rev-vdW-DF2": 2.25, "ωB97M-V": 3.29}}, {"quantity": "energy of the whole removal from this site", "definition": "[the starting surface] + 3 HI → [the surface without its Hf atom and 4 F] + HfFI₃ + 3 HF", "eV": {"r²SCAN+rVV10": 4.16, "HSE06-D3(BJ)": 3.29, "rev-vdW-DF2": 3.34, "ωB97M-V": 4.3}}, {"quantity": "energy to take up the last ligand from another reagent", "definition": "[the surface with 2 I on its Hf atom and 2 F fewer] + SiI₄ → [the surface with 3 I on its Hf atom and 3 F fewer] + SiFI₃", "eV": {"r²SCAN+rVV10": 0.1, "HSE06-D3(BJ)": 0.09, "rev-vdW-DF2": 0.16, "ωB97M-V": 0.07}}, {"quantity": "energy of the whole removal from this site by that reagent", "definition": "[the starting surface] + 3 SiI₄ → [the surface without its Hf atom and 4 F] + HfFI₃ + 3 SiFI₃", "eV": {"r²SCAN+rVV10": 2.45, "HSE06-D3(BJ)": 2.17, "rev-vdW-DF2": 1.83, "ωB97M-V": 2.57}}], "notes": ["In the search for the surface with 2 I on its Hf atom and 2 F fewer, the learned potential met a form 0.18 eV below the given one, in which a ligand was no longer bonded to the reacting atom, and which DFT didn't calculate. That form was passed over, so the state may be metastable.", "With 2 I, 1 of the surface's own F has gone to a new site, and that state's energy includes this, on which the methods can differ much.", "In the search for the surface with 3 I on its Hf atom and 3 F fewer, the learned potential met a form 0.44 eV below the given one, in which a ligand was no longer bonded to the reacting atom, and which DFT didn't calculate. That form was passed over, so the state may be metastable.", "With 3 I, the Hf atom has moved 2.1 Å from its place in the rebuilt surface."], "states": {"about": "All of these are r²SCAN+rVV10's, unless a key names another method. An atom's number is its place in the cell, and a bonded neighbour is any atom within about 1.3 times the sum of the covalent radii. A slab's gap and edges are those of the whole thin slab at its k-points, surface states and underside included, so they aren't the material's own. Where a molecule has no bound empty level, its LUMO is a state of its box. The dipole is the whole cell's, and is positive where its positive end is on top. Numbers differ from state to state. Positions are those of the reacting atom, its ligands and their bonded neighbours, or of the atoms around a vacancy, with the vacuum along +z.", "each": [{"state": "the starting surface", "formula": "Hf₂₆O₂₆F₅₂", "bonded_neighbours_Å": {"Hf59": "F48 1.88, F13 2.02, F25 2.12, F28 2.12, F46 2.13, F42 2.18, O89 2.20"}, "bonds_that_tie_it_to_the_surface_Å": {"Hf59": [2.02, 2.12, 2.12, 2.13, 2.18, 2.2]}, "bader_charges_e": {"Hf59": 2.86}, "gap_eV": {"r²SCAN+rVV10": 4.99, "HSE06-D3(BJ)": 6.2}, "band_edges_from_the_vacuum_eV": {"r²SCAN+rVV10": {"highest_filled": -8.75, "lowest_empty": -3.75}, "HSE06-D3(BJ)": {"highest_filled": -9.54, "lowest_empty": -3.34}}, "dipole_e_Å": -0.16}, {"state": "the surface with 2 I on its Hf atom and 2 F fewer", "formula": "Hf₂₆O₂₆I₂F₅₀", "other_starts_relaxed_by_dft_lie_higher_by_eV": [0.36, 0.39, 0.39, 0.41], "bonded_neighbours_Å": {"Hf57": "F13 1.98, F27 2.03, F45 2.07, O87 2.16, I104 2.70, I103 2.95"}, "bonds_that_tie_it_to_the_surface_Å": {"Hf57": [1.98, 2.03, 2.07, 2.16]}, "ligands'_bonds_to_metal_atoms_Å": ["I: I103–Hf51 2.98, I103–Hf57 2.95", "I: I104–Hf57 2.70"], "rise_from_its_starting_place_Å": 0.04, "bader_charges_e": {"Hf57": 2.58, "I103": -0.54, "I104": -0.5, "sum over the ligands": -1.04}, "gap_eV": {"r²SCAN+rVV10": 3.53, "HSE06-D3(BJ)": 4.29}, "dipole_e_Å": -0.09}, {"state": "the surface with 3 I on its Hf atom and 3 F fewer", "formula": "Hf₂₆O₂₆I₃F₄₉", "other_starts_relaxed_by_dft_lie_higher_by_eV": [0.16, 0.16, 0.18, 0.41], "bonded_neighbours_Å": {"Hf56": "F13 1.96, F26 2.00, F44 2.10, I104 2.67, I102 2.97, I103 3.05"}, "bonds_that_tie_it_to_the_surface_Å": {"Hf56": [1.96, 2.0, 2.1]}, "ligands'_bonds_to_metal_atoms_Å": ["I: I102–Hf50 3.18, I102–Hf56 2.97", "I: I103–Hf56 3.05, I103–Hf72 2.95", "I: I104–Hf56 2.67"], "rise_from_its_starting_place_Å": 0.51, "bader_charges_e": {"Hf56": 2.55, "I102": -0.61, "I103": -0.57, "I104": -0.47, "sum over the ligands": -1.65}, "gap_eV": {"r²SCAN+rVV10": 3.57, "HSE06-D3(BJ)": 4.32}, "band_edges_from_the_vacuum_eV": {"r²SCAN+rVV10": {"highest_filled": -7.29, "lowest_empty": -3.72}, "HSE06-D3(BJ)": {"highest_filled": -7.7, "lowest_empty": -3.38}}, "dipole_e_Å": 0.34, "positions_Å": "F13 9.79 0.48 15.16; F26 7.01 1.06 15.13; F44 8.29 -1.66 14.60; Hf50 3.83 -2.61 14.66; Hf56 8.22 -0.21 16.11; Hf72 12.40 -2.09 15.34; I102 5.82 -1.72 16.98; I103 10.16 -2.25 17.26; I104 8.37 1.24 18.35"}, {"state": "HI", "formula": "HI", "bonded_neighbours_Å": {"H1": "I2 1.61"}, "bader_charges_e": {"H1": -0.06, "I2": 0.06}}, {"state": "HF", "formula": "HF", "bonded_neighbours_Å": {"H1": "F2 0.92"}, "bader_charges_e": {"H1": 0.72, "F2": -0.72}}, {"state": "the surface without its Hf atom and 4 F", "formula": "Hf₂₅O₂₆F₄₈", "other_starts_relaxed_by_dft_lie_higher_by_eV": [0.02, 0.18, 0.25, 0.31], "bonded_neighbours_Å": {"O84": "Hf52 2.00, Hf49 2.10, Hf50 2.25", "F23": "Hf49 1.91", "Hf52": "F45 1.90, F11 2.25, O84 2.00, O91 2.01, O81 2.18, O86 2.30", "F26": "Hf61 1.88", "Hf49": "F23 1.91, F5 2.12, O99 2.01, O85 2.07, O84 2.10, O98 2.19", "Hf61": "F26 1.88, F47 2.04, F34 2.06, F6 2.07, F33 2.09, F9 2.13, F17 2.20", "F44": "Hf70 1.89", "Hf54": "O81 2.01, O96 2.01, O99 2.02, O94 2.08, F24 2.04, F36 2.16"}, "gap_eV": {"r²SCAN+rVV10": 5.14, "HSE06-D3(BJ)": 6.32}, "positions_Å": "F23 4.69 -2.60 16.43; F26 7.35 1.70 15.04; F44 -0.54 -2.48 16.90; Hf49 3.75 -2.59 14.77; Hf52 7.45 -3.10 13.52; Hf54 4.78 -5.40 12.50; Hf61 6.44 1.83 13.40; O84 5.61 -2.37 13.82"}, {"state": "HfFI₃", "formula": "HfI₃F", "bonded_neighbours_Å": {"Hf1": "F2 1.86, I4 2.67, I3 2.67, I5 2.67"}, "bader_charges_e": {"Hf1": 2.22, "F2": -0.67, "I3": -0.52, "I4": -0.52, "I5": -0.52}, "homo_lumo_gap_eV": {"r²SCAN+rVV10": 4.15, "HSE06-D3(BJ)": 4.79}, "positions_Å": "Hf1 8.84 8.14 8.92; F2 9.76 9.72 9.28; I3 9.36 7.44 6.39; I4 9.71 6.26 10.61; I5 6.23 8.58 9.26"}, {"state": "HfF₄", "formula": "HfF₄", "bonded_neighbours_Å": {"Hf1": "F5 1.89, F2 1.89, F4 1.89, F3 1.89"}, "bader_charges_e": {"Hf1": 2.78, "F5": -0.69}}, {"state": "SiI₄", "formula": "SiI₄", "bonded_neighbours_Å": {"Si1": "I5 2.44, I3 2.44, I2 2.44, I4 2.44"}, "bader_charges_e": {"Si1": 2.04, "I5": -0.51}}, {"state": "SiFI₃", "formula": "SiI₃F", "bonded_neighbours_Å": {"Si1": "F2 1.58, I5 2.42, I3 2.42, I4 2.42"}, "bader_charges_e": {"Si1": 2.5, "F2": -0.87, "I5": -0.54}}]}, "run_times": ["r²SCAN+rVV10 relaxation in our DFT code, with the learned potential PET-MAD choosing the steps, 26 runs (99 to 104 atoms): 48 to 323 s each on 16 vCPUs (AMD EPYC, AMD EPYC 9755, Intel Xeon, Intel Xeon 6975P-C).", "r²SCAN+rVV10 single point in our DFT code, with a search for lower electronic states, 26 runs (99 to 104 atoms): 112 to 368 s each on 16 vCPUs (AMD EPYC, AMD EPYC 9755, Intel Xeon, Intel Xeon 6975P-C).", "search for low forms with the learned potential PET-MAD and D3(BJ), 9 runs (99 to 104 atoms): 1,545 to 4,129 s each on 16 vCPUs (AMD EPYC, Intel Xeon).", "search for low forms with the learned potential PET-MAD and D3(BJ) (104 atoms): 1,740 s on 32 vCPUs (AMD EPYC).", "rev-vdW-DF2 single point in our DFT code, with a search for lower electronic states, 5 runs (99 to 104 atoms): 53 to 150 s each on 16 vCPUs (AMD EPYC, AMD EPYC 9755).", "RPBE single point in our DFT code, with a search for lower electronic states, 5 runs (99 to 104 atoms): 50 to 140 s each on 16 vCPUs (AMD EPYC, AMD EPYC 9755, Intel Xeon).", "HSE06-D3(BJ) single point in our DFT code, with a search for lower electronic states, 3 runs (104 atoms): 22 to 28 s each on one H100.", "ωB97M-V single point in our DFT code, with a search for lower electronic states, 3 runs (104 atoms): 55 to 67 s each on one H100.", "search for a molecule's low forms with the learned potential OrbMol-v2, 6 runs (2 to 5 atoms): 9 to 16 s each on 8 vCPUs (AMD EPYC, Intel Xeon).", "r²SCAN+rVV10 relaxation of a molecule in our DFT code, with the learned potential OrbMol-v2 choosing the steps, 6 runs (2 to 5 atoms): 12 to 31 s each on 16 vCPUs (AMD EPYC).", "r²SCAN+rVV10 single point of a molecule in our DFT code, with a search for lower electronic states, 6 runs (2 to 5 atoms): 32 to 91 s each on 8 vCPUs (AMD EPYC).", "rev-vdW-DF2 single point of a molecule in our DFT code, with a search for lower electronic states, 6 runs (2 to 5 atoms): 18 to 58 s each on 8 vCPUs (AMD EPYC).", "RPBE single point of a molecule in our DFT code, with a search for lower electronic states, 6 runs (2 to 5 atoms): 9 to 35 s each on 8 vCPUs (AMD EPYC).", "HSE06-D3(BJ) single point of a molecule in our DFT code, with a search for lower electronic states, 2 runs (2 atoms): 19 to 23 s each on 8 vCPUs (AMD EPYC).", "ωB97M-V single point of a molecule in our DFT code, with a search for lower electronic states, 2 runs (2 atoms): 66 to 90 s each on 8 vCPUs (AMD EPYC).", "HSE06-D3(BJ) single point in our DFT code, with a search for lower electronic states, 2 runs (99 atoms): 599 to 848 s each on 16 vCPUs (AMD EPYC, Intel Xeon).", "ωB97M-V single point in our DFT code, with a search for lower electronic states, 2 runs (99 atoms): 1,665 to 1,842 s each on 16 vCPUs (AMD EPYC).", "HSE06-D3(BJ) single point of a molecule in our DFT code, with a search for lower electronic states, 4 runs (5 atoms): 11 to 17 s each on one H200.", "ωB97M-V single point of a molecule in our DFT code, with a search for lower electronic states, 3 runs (5 atoms): 17 to 20 s each on one H200.", "ωB97M-V single point of a molecule in our DFT code, with a search for lower electronic states (5 atoms): 17 s on one H100."]}